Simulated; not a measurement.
{"subject": "SnO₂ with H on 1.56% of the O sites (8.6×10²⁰ cm⁻³)", "series": ["Dopants on 1.56% of the O sites of SnO₂ (8.6×10²⁰ cm⁻³)", "H on O in SnO₂"], "host": {"name": "SnO₂", "space_group": "P4_2/mnm", "conventional_vectors_ang": {"a": [4.759, 0.0, 0.0], "b": [0.0, 4.759, 0.0], "c": [0.0, 0.0, 3.201]}, "about": "Its lattice was relaxed beforehand in our DFT code, with r²SCAN.", "conduction_edge_at": "Γ", "valence_edge_at": "Γ"}, "cell": {"about": "One neutral dopant in a periodic cell with the undoped lattice, so the dopants form an ordered array, all of them substitutional, with no pairs, clusters or compensating defects. It doesn't show whether so much can be dissolved, or how much of it would be active in a real sample. In particular, one neutral dopant can't form a negative DX centre by taking another's electron.", "formula": "Sn32O63H", "nearest_dopants_apart_ang": 11.5, "vectors_ang": [[9.519, 0.0, 6.402], [0.0, 9.519, 6.402], [-9.519, 0.0, 6.402]]}, "structure": {"method": "r²SCAN in VASP 6.6.1 (our patched build), on a k-mesh of 3×3×3, through Γ, with our own optimiser. PBEsol first relaxed 6 starts with no symmetry in a cell of 72 atoms: the dopant on its site, with its neighbours moved out or in, with a bond broken in either of two ways, and shaken. r²SCAN then relaxed the lowest few there, each with the symmetry that it nearly had, and the best once more with no symmetry and a bond stretched. The lowest, and up to three others that might be lower at this concentration, were then relaxed in this cell. A form with less symmetry is taken only if it's lower by about 0.03 eV. In r²SCAN, a dopant whose valence differs from the replaced atom's began with a moment, and unless one is given lost it, or was lower without it. A hybrid's own relaxation, which wasn't run, might trap a carrier that this leaves free.", "site": "O site, beside 3 Sn", "point_group": "mm2", "keeps_the_site's_symmetry": true, "dopant's_move_ang": 0.0, "bonds_ang": ["Sn 2.129", "Sn 2.139", "Sn 2.139"], "the_replaced_atom's_bonds_ang": ["Sn 2.058", "Sn 2.067", "Sn 2.067"], "atoms_near_the_dopant_ang": ["H 0.000 0.000 0.000", "Sn -1.506 -1.506 0.000", "Sn 0.964 0.964 1.648", "Sn 0.964 0.964 -1.648", "O 1.820 1.820 0.000", "O -0.495 -2.334 -1.578", "O -0.495 -2.334 1.578", "O -2.334 -0.495 -1.578", "O -2.334 -0.495 1.578", "O -0.536 2.343 1.582", "O 2.343 -0.536 1.582", "O -0.536 2.343 -1.582", "O 2.343 -0.536 -1.582", "O 0.010 0.010 3.194", "O 0.010 0.010 -3.194", "O 1.859 -2.908 0.000", "O -2.908 1.859 0.000", "Sn 3.320 -1.466 0.000", "Sn -1.466 3.320 0.000", "Sn -1.447 -1.447 3.201", "Sn -1.447 -1.447 -3.201", "O -2.927 -2.927 0.000", "O 1.863 1.863 3.224", "O 1.863 1.863 -3.224"]}, "lattice_strain": {"method": "r²SCAN in VASP 6.6.1 (our patched build): the doped cell's stress, less the undoped cell's and corrected for the plane waves' cutoff and the forces left on its atoms, over the host's stiffness. This is the strain that would free the cell, to first order, averaged over the dopant's orientations. It includes the free carriers' own effect. The bands below are at the undoped lattice, and the gap's further change is the undoped host's under this strain, in r²SCAN.", "known_error": "Against measured lattices, for 17 dopants in Si, Ge, diamond, GaAs, GaSb and two oxides, the median error in the strain over the dopants' density was 0.25 Å³, or 9%, with every sign right, which passed our check. In those oxides, Nb's in SrTiO₃ was 1% too large, and Sn's in In₂O₃ 37% too small. It has no layered host.", "mean_linear_strain_percent": 0.197, "by_axis_percent": {"across c": 0.163, "along c": 0.267}, "linear_strain_over_the_dopants'_density_ang3": 2.29, "gap's_further_change_eV": -0.071}, "bands": {"method": "Each method is a self-consistent run in VASP 6.6.1 (our patched build) on the structure above, with a Gaussian smearing of 0.08 eV and no spin–orbit coupling. Our own script unfolds its orbitals by projecting them on the host's Bloch states. A doped cell's band edge is where most of the weight of the host's edge state has gone, so the dopant's own states may lie in the gap beyond it. Where the dopant splits degenerate states, an edge or valley is the mean of those that fold onto one k-point of the cell. Changes are from the same cell with no dopant, and an edge's own shift is against the mean potential at the cores of the host's atoms beyond the dopant's neighbours. A share on an atom is that of the weight within all the atoms' spheres. Carriers count as free where over half of their orbital (or 35%, if that gives a whole number of them) lies on the host's few states nearest the edge, or nearly all on its nearest dozen, and the edge itself holds some. Two filled orbitals that share one such state evenly count as one. The plane waves reach 430 eV, with the PAW files H_GW, O_GW and Sn_d. The undoped host's Fermi surface for that many carriers comes from fine k-meshes of its primitive cell, in the same method, at 0 K, and gives the rigid bands' values. The unfolded band's shift and slope at one pair of k-points then give the values with the dopant, and those with the same carriers in a uniform background in its place. Those points lie away from the array's Bragg planes, on HSE06's surface for the nearest of 0.5, 1, 2 or 3 carriers in the cell. An ordered array also slows an orbital just by mixing in the host's states that it folds nearby, as a random alloy wouldn't. So the slope is divided by that which the same mixture of up to 14 of the nearest would have in the rigid bands. The Fermi level and the edges keep the array's repulsion between those states, except among nearly level ones, whose mean is taken. The optical mass is ne²/ε₀ωp², with ωp unscreened, so a measured plasma edge lies lower by about √ε∞. It has no enhancement by phonons. None of these functionals has the carriers' dynamical screening, which narrows a real doped crystal's gap, and only the hybrid has part of their exchange. The absorption edge is the lowest vertical transition that the carriers don't block, whether or not it's allowed, with no excitons or band tails. The band that holds no carriers is taken to shift as its edge does. The array folds host states near the conduction edge onto each other, and the dopant's self-consistent potential mixes them. The scattering potential is the root-mean-square matrix element between those that first become nearly level, about 1.28 eV from the edge and 0.66 Å⁻¹ apart, times the cell's volume. Where a second band is nearly level at the same wavevector, the mean includes the element with it too, which may be zero by symmetry. In the Born approximation the rate of scattering between them goes as its square. It isn't a mobility, and says nothing of scattering between other states. It's left out where the dopant mixes them strongly with further levels.", "known_error": "The masses missed our check against measured plasma energies: for 10 pairs of host and dopant, HSE06's median error was 32%, and the meta-GGAs' 19 to 34%. In HSE06, Mo in In₂O₃ got no mass, and counts as a miss. P in Ge was within 1%, Sn in In₂O₃ about 10% too light, C in GaAs 45% too heavy, and Nb in SrTiO₃ 65% too light. Two labs' masses for Al in ZnO themselves differ by a factor of 1.8. The rise of the absorption edge, or of the Fermi level over the valence edge, missed our check: for 10 donors in oxides and GaN, HSE06's was always above the measured one, by a median of 0.24 eV, or 82%, and the meta-GGAs' by 0.23 to 0.29 eV. It had the right order in 39 of the 41 pairs of one lab's samples that differ by over 0.05 eV. The gap's narrowing by carriers missed our check: for Si in β-Ga₂O₃ and Zn in GaAs, HSE06 gave only about 12% of that inferred from measurements, and the meta-GGAs about 5%. In our tests on F in ZnO and Al in Si, a cutoff of 620 eV with finer grids moved the meta-GGAs' change of gap, Fermi level and mass by at most 1%. For Al in 54 atoms of Si, a finer k-mesh moved HSE06's by 3%, 1% and under 1%. The array's shape matters. For 147 dopants in two shapes of cell, scaled to one concentration, r²SCAN's change of gap differed by a median of 0.012 eV (28% of it), and for one in ten by over 0.04 eV, or more than its own size. Between two shapes of cell, for 120 donors and acceptors in r²SCAN, the dopant's effect on the Fermi level differed by a median of 0.006 eV (2% of its depth), and for one in ten by over 0.04 eV (9%). Its effect on the mass differed by under 4% of the mass for nine in ten.", "HSE06, a screened hybrid": {"k_mesh": "2×2×2, shifted off Γ", "spin": "It was run without spin.", "outcome": "Each dopant gives 1 free electron to the host's conduction band, or 8.6×10²⁰ cm⁻³.", "undoped_gap_eV": 2.827, "gap_change_eV": 0.113, "conduction_edge": {"shift_eV": 0.08, "weight_kept_percent": 95, "on_the_dopant_percent": 1.4}, "valence_edge": {"shift_eV": -0.033, "weight_kept_percent": 96, "on_the_dopant_percent": 0.0}, "free_electrons": {"with_the_dopant": {"fermi_level_above_the_conduction_edge_eV": 0.973, "fermi_level_above_the_valence_edge_eV": 3.913, "absorption_edge's_rise_eV": 1.25, "optical_mass_in_electron_masses": 0.414, "unscreened_plasma_energy_eV": 1.69}, "undoped_in_a_uniform_background": {"gap_change_eV": -0.086, "fermi_level_above_the_conduction_edge_eV": 1.159, "absorption_edge's_rise_eV": 1.236, "optical_mass_in_electron_masses": 0.353, "unscreened_plasma_energy_eV": 1.83}, "undoped_with_rigid_bands": {"fermi_level_above_the_conduction_edge_eV": 1.13, "absorption_edge's_rise_eV": 1.293, "optical_mass_in_electron_masses": 0.361, "optical_mass_by_axis": {"across c": 0.388, "along c": 0.316}, "unscreened_plasma_energy_eV": 1.82, "states_at_the_fermi_level_per_eV_cm3": 1.4e+21}}, "band_at_the_fermi_surface": {"slope_over_the_undoped_band's": 0.87, "with_only_the_seven_nearest_put_down_to_the_array": 0.86, "with_the_array's_own_slowing": 0.82, "weight_kept_percent": 87, "on_the_dopant_percent": 0.6, "mostly_in_its_shell": "s", "on_the_replaced_atom_when_undoped_percent": 0.7}, "scattering_potential_for_electrons_eV_ang3": 200.0, "notes": ["The dopant's effect on the Fermi level's depth is uncertain, as another method's note shows."]}, "r²SCAN, a meta-GGA": {"k_mesh": "3×3×3, through Γ", "spin": "It was run without spin.", "outcome": "Each dopant gives 1 free electron to the host's conduction band, or 8.6×10²⁰ cm⁻³.", "undoped_gap_eV": 1.787, "gap_change_eV": 0.195, "conduction_edge": {"shift_eV": 0.161, "weight_kept_percent": 95, "on_the_dopant_percent": 1.7}, "valence_edge": {"shift_eV": -0.033, "weight_kept_percent": 96, "on_the_dopant_percent": 0.0}, "free_electrons": {"with_the_dopant": {"fermi_level_above_the_conduction_edge_eV": 0.927, "fermi_level_above_the_valence_edge_eV": 2.909, "absorption_edge's_rise_eV": 1.284, "optical_mass_in_electron_masses": 0.445, "unscreened_plasma_energy_eV": 1.63}, "undoped_in_a_uniform_background": {"gap_change_eV": -0.005, "fermi_level_above_the_conduction_edge_eV": 1.117, "absorption_edge's_rise_eV": 1.275, "optical_mass_in_electron_masses": 0.376, "unscreened_plasma_energy_eV": 1.78}, "undoped_with_rigid_bands": {"fermi_level_above_the_conduction_edge_eV": 1.115, "absorption_edge's_rise_eV": 1.277, "optical_mass_in_electron_masses": 0.377, "optical_mass_by_axis": {"across c": 0.404, "along c": 0.332}, "unscreened_plasma_energy_eV": 1.78, "states_at_the_fermi_level_per_eV_cm3": 1.5e+21}, "rigid_bands'_change_with_spin_orbit_coupling": {"fermi_level's_depth_eV": -0.001, "optical_mass_percent": 0}}, "band_at_the_fermi_surface": {"slope_over_the_undoped_band's": 0.85, "with_only_the_seven_nearest_put_down_to_the_array": 0.84, "with_the_array's_own_slowing": 0.8, "weight_kept_percent": 86, "on_the_dopant_percent": 0.6, "mostly_in_its_shell": "s", "on_the_replaced_atom_when_undoped_percent": 0.7}, "scattering_potential_for_electrons_eV_ang3": 190.0, "notes": ["The dopant's effect on the Fermi level's depth is uncertain. Against the uniform background it's -0.19 eV by the sampled k-points, but -0.23 eV by the two cells' own k-meshes, of a depth of 0.93 eV."]}, "TASK, a meta-GGA made for band gaps": {"k_mesh": "3×3×3, through Γ", "spin": "It was run without spin.", "outcome": "Each dopant gives 1 free electron to the host's conduction band, or 8.6×10²⁰ cm⁻³.", "undoped_gap_eV": 2.652, "gap_change_eV": 0.158, "conduction_edge": {"shift_eV": 0.124, "weight_kept_percent": 96, "on_the_dopant_percent": 1.3}, "valence_edge": {"shift_eV": -0.034, "weight_kept_percent": 96, "on_the_dopant_percent": 0.0}, "free_electrons": {"with_the_dopant": {"fermi_level_above_the_conduction_edge_eV": 0.856, "fermi_level_above_the_valence_edge_eV": 3.667, "absorption_edge's_rise_eV": 1.179, "optical_mass_in_electron_masses": 0.468, "unscreened_plasma_energy_eV": 1.59}, "undoped_in_a_uniform_background": {"gap_change_eV": -0.013, "fermi_level_above_the_conduction_edge_eV": 1.04, "absorption_edge's_rise_eV": 1.191, "optical_mass_in_electron_masses": 0.386, "unscreened_plasma_energy_eV": 1.75}, "undoped_with_rigid_bands": {"fermi_level_above_the_conduction_edge_eV": 1.036, "absorption_edge's_rise_eV": 1.2, "optical_mass_in_electron_masses": 0.388, "optical_mass_by_axis": {"across c": 0.414, "along c": 0.343}, "unscreened_plasma_energy_eV": 1.75, "states_at_the_fermi_level_per_eV_cm3": 1.5e+21}}, "band_at_the_fermi_surface": {"slope_over_the_undoped_band's": 0.83, "with_only_the_seven_nearest_put_down_to_the_array": 0.81, "with_the_array's_own_slowing": 0.77, "weight_kept_percent": 85, "on_the_dopant_percent": 0.6, "mostly_in_its_shell": "s", "on_the_replaced_atom_when_undoped_percent": 0.7}, "scattering_potential_for_electrons_eV_ang3": 200.0, "notes": ["The dopant's effect on the Fermi level's depth is uncertain. Against the uniform background it's -0.18 eV by the sampled k-points, but -0.24 eV by the two cells' own k-meshes, of a depth of 0.86 eV."]}, "LAK, a meta-GGA made for gaps and bonding": {"k_mesh": "3×3×3, through Γ", "spin": "It was run without spin.", "outcome": "Each dopant gives 1 free electron to the host's conduction band, or 8.6×10²⁰ cm⁻³.", "undoped_gap_eV": 2.192, "gap_change_eV": 0.178, "conduction_edge": {"shift_eV": 0.146, "weight_kept_percent": 96, "on_the_dopant_percent": 1.4}, "valence_edge": {"shift_eV": -0.032, "weight_kept_percent": 96, "on_the_dopant_percent": 0.0}, "free_electrons": {"with_the_dopant": {"fermi_level_above_the_conduction_edge_eV": 0.894, "fermi_level_above_the_valence_edge_eV": 3.264, "absorption_edge's_rise_eV": 1.235, "optical_mass_in_electron_masses": 0.456, "unscreened_plasma_energy_eV": 1.62}, "undoped_in_a_uniform_background": {"gap_change_eV": -0.001, "fermi_level_above_the_conduction_edge_eV": 1.076, "absorption_edge's_rise_eV": 1.238, "optical_mass_in_electron_masses": 0.381, "unscreened_plasma_energy_eV": 1.77}, "undoped_with_rigid_bands": {"fermi_level_above_the_conduction_edge_eV": 1.074, "absorption_edge's_rise_eV": 1.237, "optical_mass_in_electron_masses": 0.381, "optical_mass_by_axis": {"across c": 0.409, "along c": 0.335}, "unscreened_plasma_energy_eV": 1.77, "states_at_the_fermi_level_per_eV_cm3": 1.5e+21}}, "band_at_the_fermi_surface": {"slope_over_the_undoped_band's": 0.84, "with_only_the_seven_nearest_put_down_to_the_array": 0.82, "with_the_array's_own_slowing": 0.78, "weight_kept_percent": 85, "on_the_dopant_percent": 0.6, "mostly_in_its_shell": "s", "on_the_replaced_atom_when_undoped_percent": 0.7}, "scattering_potential_for_electrons_eV_ang3": 190.0, "notes": ["The dopant's effect on the Fermi level's depth is uncertain. Against the uniform background it's -0.18 eV by the sampled k-points, but -0.22 eV by the two cells' own k-meshes, of a depth of 0.89 eV."]}, "agreement": "The methods agree on the number of free carriers. At the undoped lattice the gap widens in HSE06, r²SCAN, TASK and LAK. Against the rigid bands', the optical mass rises in HSE06, r²SCAN, TASK and LAK."}, "run_times": ["PBEsol relaxation of a doped cell in VASP, 6 runs (72 atoms): 410 to 882 s each on 8 vCPUs (AMD EPYC).", "r²SCAN relaxation of a doped cell in VASP, 5 runs (72 to 96 atoms): 1,300 to 4,376 s each on 32 vCPUs (AMD EPYC, Intel Xeon).", "r²SCAN bands of the doped cell in VASP (96 atoms): 1,073 s on 32 vCPUs (AMD EPYC).", "r²SCAN bands of the undoped cell in VASP (96 atoms): 685 s on 32 vCPUs (AMD EPYC).", "r²SCAN bands of the undoped cell with carriers in a uniform background in VASP (96 atoms): 680 s on 32 vCPUs (AMD EPYC).", "TASK bands of the doped cell in VASP (96 atoms): 1,510 s on 32 vCPUs (AMD EPYC).", "TASK bands of the undoped cell in VASP (96 atoms): 937 s on 32 vCPUs (AMD EPYC).", "TASK bands of the undoped cell with carriers in a uniform background in VASP (96 atoms): 895 s on 32 vCPUs (Intel Xeon).", "LAK bands of the doped cell in VASP (96 atoms): 1,185 s on 32 vCPUs (AMD EPYC).", "LAK bands of the undoped cell in VASP (96 atoms): 694 s on 32 vCPUs (AMD EPYC).", "LAK bands of the undoped cell with carriers in a uniform background in VASP (96 atoms): 909 s on 32 vCPUs (AMD EPYC).", "HSE06 bands of the doped cell in VASP (96 atoms): 16,522 s on 32 vCPUs (AMD EPYC).", "HSE06 bands of the undoped cell in VASP (96 atoms): 11,004 s on 32 vCPUs (AMD EPYC).", "HSE06 bands of the undoped cell with carriers in a uniform background in VASP (96 atoms): 12,843 s on 32 vCPUs (AMD EPYC).", "r²SCAN stress of the doped cell in VASP (96 atoms): 1,302 s on 32 vCPUs (AMD EPYC).", "r²SCAN stress of the undoped cell in VASP (96 atoms): 1,261 s on 32 vCPUs (AMD EPYC)."]}